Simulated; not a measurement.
{"material": "amorphous Ga₅₉Al₂₃W₁₃Sn₅ oxide", "family": "amorphous oxide semiconductors", "design": {"base": "Ga", "second": "W", "second_percent": 13, "third": "Sn", "third_percent": 5, "fourth": "Al", "fourth_percent": 23}, "nominal_atomic_percent": {"Al": 8.46, "Ga": 21.69, "O": 63.24, "Sn": 1.84, "W": 4.78}, "method": "One cell of this glass, which learned potentials quenched from the melt and DFT then relaxed. One cell's values scatter about the glass's. Springs kept the hot anions from pairing. So fast a quench leaves more disorder than a real glass has, and the composition may really crystallise or unmix. VASP then calculated the cells in r²SCAN+rVV10 at one k-point, without spin. A cell counts as relaxed if no force is over 0.15 eV/Å. A learned potential proposes how the ions follow a strain or a field, and directions in which it slides are pinned. That can leave one cell's modulus a fifth too high. The moduli are Voigt's averages, an upper bound. Neighbours are counted within 1.32 times the cation's usual distance to its three nearest anions, and their means are over the cations. The mean bond length averages each kind of bond's median. The formation energy is from the elements' crystals and molecules, whose runs had their own cutoff and k-meshes, with no correction. The electrons' responses are plain r²SCAN's. The spectrum is of independent electrons on a finer mesh, with the empty bands raised by HSE06's shift. Tauc's line is fitted where α is 30,000 to 200,000 per cm, and no gap is given where it ends well below the cells' lowest transitions. The index is at 633 nm, from ε∞ in a finite field, with that spectrum's dispersion.", "check_against_measurements": {"summary": "Against measurements on dense films and bulk glasses of oxides and oxynitrides, this method's mean error, and its root-mean-square error in a change, were: density 1% low and 5% (45 cases); Young's modulus 18% low and 21% (29 cases); index 1% high and 3% (34 cases); dielectric constant κ 3% low and 37% (76 cases); Tauc gap 13% low and 23% (31 cases, and 1 with no value). Over amorphous materials of all sorts, they were 1% high and 2% for 50 bond lengths, and 1% high and 13% for 53 coordination numbers. No formation energy or thermal conductivity was compared.", "properties": {"density": {"bar": "met", "least_change_taken_as_resolved": "12%"}, "Young's modulus": {"bar": "missed, with an error in a change of 21% (23% among films), against a bar of 11% and 64% for predicting no change", "least_change_taken_as_resolved": "26%"}, "refractive index": {"bar": "missed, with an error in a change of 4.1% among films, against a bar of 3.5% and 19% for predicting no change", "least_change_taken_as_resolved": "7%"}, "dielectric constant κ": {"bar": "missed, with an error in a change of 37% (45% among films), against a bar of 15% and 90% for predicting no change", "least_change_taken_as_resolved": "57%"}, "mean bond length": {"bar": "missed, with an error in a change of 2.7% among films, against a bar of 2% and 22% for predicting no change", "least_change_taken_as_resolved": "4%"}, "mean coordination number": {"bar": "missed, with an error in a change of 13% (15% among films), against a bar of 10% and 69% for predicting no change", "least_change_taken_as_resolved": "17%"}}}, "atoms_in_the_cell": {"Al": 9, "Ga": 21, "O": 62, "Sn": 1, "W": 5}, "density_g_per_cm3": 5.025, "youngs_modulus_gpa": 93.782, "mean_coordination": 4.667, "mean_bond_length_angstrom": 1.868, "formation_energy_ev_per_atom": -2.303, "static_dielectric_constant": 10.055, "refractive_index": 1.84, "tauc_gap_ev": 4.336, "bulk_modulus_gpa": 68.915, "shear_modulus_gpa": 36.83, "electronic_dielectric_constant": 3.282, "hse06_gap_between_levels_at_gamma_ev": 4.278, "failures": [], "structure_from_the_learned_potential": {"cubic_cell_side_angstrom": 10.768, "positions_angstrom": {"Al": [[3.938, 5.049, 6.239], [1.815, 4.619, 8.439], [5.047, 5.61, 8.924], [0.68, 10.179, 2.966], [9.972, 3.57, 9.836], [7.22, 10.033, 7.021], [7.516, 1.366, 9.729], [8.296, 3.017, 4.158], [9.123, 9.972, 0.84]], "Ga": [[8.686, 6.599, 0.507], [5.391, 6.097, 1.199], [1.612, 4.042, 0.871], [5.831, 0.721, 3.105], [5.786, 8.126, 3.08], [8.411, 6.428, 3.555], [1.451, 4.564, 4.295], [9.61, 8.588, 8.758], [7.231, 4.716, 6.422], [7.442, 6.878, 8.281], [3.413, 1.8, 8.256], [1.475, 7.812, 7.523], [10.294, 5.312, 6.912], [8.759, 1.92, 7.365], [6.489, 9.345, 0.652], [0.357, 7.259, 2.861], [5.692, 4.645, 3.735], [9.68, 8.806, 5.48], [0.736, 2.421, 6.377], [7.677, 3.966, 1.024], [8.844, 0.384, 4.072]], "O": [[1.997, 1.637, 5.198], [6.612, 5.134, 8.165], [10.671, 9.169, 1.656], [8.723, 3.224, 2.344], [10.195, 9.694, 10.135], [5.562, 4.817, 5.649], [7.925, 8.707, 7.907], [6.714, 2.693, 10.61], [4.28, 8.68, 4.035], [9.653, 6.377, 2.133], [8.897, 6.986, 9.457], [1.978, 2.843, 7.82], [8.187, 10.035, 5.549], [9.27, 0.434, 2.155], [5.351, 7.933, 1.238], [1.244, 0.94, 2.454], [8.923, 2.301, 9.202], [1.65, 8.718, 3.346], [10.374, 10.069, 4.337], [3.298, 3.433, 1.343], [4.984, 1.3, 1.539], [5.957, 3.775, 1.923], [8.964, 4.698, 10.678], [3.678, 4.983, 7.972], [7.243, 1.503, 3.98], [2.432, 9.525, 0.098], [5.588, 7.335, 8.764], [8.594, 5.996, 6.759], [2.927, 4.0, 5.262], [4.244, 2.314, 9.772], [4.42, 0.497, 4.354], [0.181, 4.096, 5.595], [9.921, 7.264, 4.47], [0.925, 3.94, 2.649], [0.23, 2.832, 0.354], [1.847, 4.927, 10.13], [1.255, 5.995, 7.234], [8.157, 8.452, 0.869], [5.517, 9.521, 7.001], [1.71, 6.36, 3.924], [7.12, 7.528, 4.101], [10.504, 8.515, 7.113], [1.342, 7.12, 1.162], [4.466, 2.094, 6.7], [3.171, 8.034, 8.341], [7.632, 4.732, 4.167], [3.45, 10.724, 8.275], [10.673, 4.199, 8.354], [2.136, 8.786, 5.977], [4.924, 5.015, 10.571], [8.087, 3.109, 6.116], [0.765, 7.775, 9.291], [9.803, 2.037, 4.262], [7.689, 10.768, 0.005], [7.35, 0.773, 7.967], [7.232, 5.829, 1.366], [5.354, 9.75, 9.941], [4.839, 6.06, 2.973], [10.324, 1.214, 6.924], [4.764, 2.979, 3.906], [3.601, 6.648, 5.683], [6.38, 9.879, 2.496]], "Sn": [[10.49, 2.191, 2.279]], "W": [[2.826, 7.874, 4.618], [3.764, 2.01, 5.057], [4.499, 9.238, 8.467], [4.845, 2.85, 0.657], [1.021, 8.573, 0.146]]}}, "structure_relaxed_by_dft": {"cubic_cell_side_angstrom": 10.728, "positions_angstrom": {"Al": [[3.912, 5.012, 6.23], [1.774, 4.602, 8.382], [5.007, 5.595, 8.902], [0.707, 10.129, 2.97], [9.93, 3.56, 9.793], [7.151, 10.006, 6.998], [7.459, 1.367, 9.687], [8.283, 3.001, 4.167], [9.128, 9.946, 0.822]], "Ga": [[8.681, 6.578, 0.501], [5.379, 6.09, 1.215], [1.588, 4.081, 0.872], [5.789, 0.752, 3.09], [5.811, 8.118, 3.076], [8.399, 6.365, 3.514], [1.443, 4.55, 4.292], [9.579, 8.569, 8.719], [7.2, 4.704, 6.401], [7.395, 6.871, 8.258], [3.34, 1.78, 8.219], [1.471, 7.785, 7.471], [10.233, 5.321, 6.854], [8.715, 1.897, 7.351], [6.488, 9.335, 0.644], [0.405, 7.215, 2.863], [5.656, 4.612, 3.729], [9.584, 8.723, 5.444], [0.662, 2.376, 6.309], [7.648, 3.953, 1.039], [8.79, 0.359, 4.044]], "O": [[1.953, 1.588, 5.183], [6.566, 5.118, 8.145], [10.685, 9.154, 1.628], [8.714, 3.225, 2.357], [10.201, 9.676, 10.083], [5.527, 4.775, 5.641], [7.877, 8.703, 7.895], [6.669, 2.701, 10.559], [4.326, 8.675, 4.058], [9.673, 6.345, 2.106], [8.87, 6.965, 9.414], [1.915, 2.836, 7.767], [8.119, 9.99, 5.527], [9.255, 0.442, 2.133], [5.338, 7.93, 1.23], [1.265, 0.936, 2.459], [8.886, 2.28, 9.188], [1.691, 8.681, 3.323], [10.311, 9.972, 4.293], [3.28, 3.482, 1.367], [4.946, 1.308, 1.512], [5.931, 3.779, 1.928], [8.92, 4.686, 10.633], [3.647, 4.945, 7.958], [7.215, 1.514, 3.97], [2.508, 9.457, 0.033], [5.553, 7.323, 8.79], [8.531, 6.021, 6.727], [2.914, 3.956, 5.248], [4.177, 2.329, 9.734], [4.381, 0.471, 4.325], [0.138, 4.079, 5.549], [9.922, 7.162, 4.473], [0.908, 3.936, 2.647], [0.234, 2.83, 0.348], [1.815, 4.936, 10.071], [1.258, 5.963, 7.169], [8.163, 8.426, 0.872], [5.455, 9.473, 6.979], [1.76, 6.331, 3.919], [7.172, 7.539, 4.086], [10.456, 8.471, 7.069], [1.405, 7.087, 1.157], [4.435, 2.052, 6.685], [3.158, 7.945, 8.304], [7.603, 4.708, 4.167], [3.375, 10.664, 8.254], [10.597, 4.206, 8.307], [2.156, 8.784, 5.955], [4.918, 4.99, 10.548], [8.082, 3.105, 6.1], [0.764, 7.725, 9.252], [9.788, 2.007, 4.266], [7.692, 0.011, 10.728], [7.266, 0.786, 7.94], [7.232, 5.834, 1.425], [5.364, 9.761, 9.891], [4.831, 6.078, 3.0], [10.264, 1.134, 6.918], [4.743, 2.941, 3.891], [3.617, 6.622, 5.689], [6.407, 9.875, 2.495]], "Sn": [[10.47, 2.181, 2.272]], "W": [[2.867, 7.851, 4.612], [3.717, 1.98, 5.039], [4.452, 9.193, 8.46], [4.804, 2.875, 0.639], [1.067, 8.535, 0.13]]}}, "run_times": ["melt and quench on the learned potential PET-MAD-S 1.6 (with VASP's single points, to correct its pressure), 6 runs (97 to 101 atoms): 1,583 to 5,340 s each on 16 vCPUs (AMD EPYC, Intel Xeon).", "r²SCAN+rVV10 relaxation in VASP, 6 runs (97 to 101 atoms): 800 to 1,740 s each on 16 vCPUs (AMD EPYC, Intel Xeon).", "r²SCAN response to a field in VASP, 4 runs (97 to 101 atoms): 1,374 to 4,107 s each on 16 vCPUs (AMD EPYC, Intel Xeon).", "r²SCAN+rVV10 force constants in VASP, 4 runs (97 to 101 atoms): 1,014 to 1,884 s each on 16 vCPUs (AMD EPYC, Intel Xeon).", "r²SCAN+rVV10 elastic constants in VASP, 6 runs (97 to 101 atoms): 1,855 to 2,803 s each on 16 vCPUs (AMD EPYC).", "HSE06 levels in VASP, 4 runs (97 to 101 atoms): 244 to 358 s each on 16 vCPUs (AMD EPYC, Intel Xeon).", "r²SCAN optical spectrum in VASP, 4 runs (97 to 101 atoms): 1,705 to 2,801 s each on 16 vCPUs (AMD EPYC, Intel Xeon)."]}